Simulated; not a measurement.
{"formula": "Au12Zn5Al2", "space_group": "C2/m", "property": "Bader charges", "method": {"name": "r²SCAN, with Bader's analysis of the density", "program": "our DFT code", "known_error": "In our tests on over 100 crystals, our DFT code's and VASP's mean charges of an element differed by 0.01 e in the median, and by about 0.3 e at most, in perchlorates, where our DFT code's match a calculation with all the electrons."}, "notes": ["Sites are numbered by element in the order of the structure's list, and are given only where an element's atoms differ by 0.05 e or more.", "A Bader charge is not an oxidation state: in a salt it's usually smaller, and in an alloy it also counts how the atoms share the space.", "Our own script averages the atoms' charges, and gives any maximum of the density on a bond between two like atoms of a non-metal or metalloid to those atoms.", "Electrons between the atoms, as in an electride, count as an atom's unless the density has a maximum there.", "The values leave out spin–orbit coupling."], "structure": {"cell": {"a": 13.211, "b": 7.368, "c": 6.634, "beta": 97.26}, "sites": [["Au", "4i", 0.1242, 0, 0.3482], ["Au", "4i", 0.4612, 0, 0.2855], ["Au", "8j", 0.1085, 0.3003, 0.0768], ["Au", "8j", 0.1902, 0.2183, 0.6973], ["Zn", "2a", 0, 0, 0], ["Zn", "4i", 0.2356, 0, 0.037], ["Zn", "4i", 0.33, 0, 0.5725], ["Al", "4h", 0, 0.2065, 0.5]], "relaxed_in": "r²SCAN", "starting_structure": "a calculated one from the Alexandria database"}, "values": {"mean_charges_e": {"Au": -0.6, "Zn": 0.65, "Al": 2.01}, "charges_of_unlike_sites_e": {"Au1": -1.02, "Au2": -0.77, "Au3": -0.35, "Au4": -0.56}, "mean_basin_volumes_Å3": {"Au": 20.7, "Zn": 11.8, "Al": 6.6}}, "ground_state": {"method": "r²SCAN", "program": "our DFT code", "energy_above_hull_meV_per_atom": 20, "magnetic_order": "none"}, "run_times": {"this_property": ["Our DFT code, r²SCAN single point with Bader charges (19 atoms, 300 k-points): 48 s on 16 vCPUs (Intel Xeon)."]}}